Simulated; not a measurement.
{"formula": "HgGeF6", "space_group": "R-3", "property": "effective masses", "method": {"name": "r²SCAN without spin–orbit coupling or phonons, as the bare bands' conductivity masses, averaged over each edge's carriers at 300 K", "program": "The DFT code and BoltzTraP2 26.3.1", "known_error": "We have no test on bands as narrow as its holes', whose masses depend strongly on the functional, and whose real carriers often hop as small polarons, while in our tests the electrons' masses of 12 semiconductors were 8% off HSE06's."}, "notes": ["A carrier's mass is the harmonic mean over directions.", "The distance to the next band is the least at one k-point, among the states within 0.1 eV of the edge.", "Spin–orbit coupling on its heavy atoms can change the masses markedly.", "Coordinates of k are in the reciprocal axes of the conventional cell.", "The remaining notes are on the crystal's structure and ground state.", "The gap of a halide in r²SCAN is typically 25 to 35% too narrow, by our tests."], "structure": {"cell": {"a": 5.103, "c": 14.248}, "sites": [["Hg", "3a", 0, 0, 0], ["Ge", "3b", 0, 0, 0.5], ["F", "18f", 0.017, 0.2965, 0.4269]], "relaxed_in": "r²SCAN", "starting_structure": "a calculated one, made by putting other elements into a structure from the Materials Project or the Crystallography Open Database and relaxing it with the learned potential PET-OMat"}, "values": {"electron_mass_mₑ": 0.58, "electron_masses_by_direction_mₑ": {"in the ab plane": 0.6, "along c": 0.54}, "electron_density_of_states_mass_mₑ": 0.57, "effective_density_of_conduction_states_at_300_K_per_cm3": 1.1e+19, "conduction_bottom_at": "Γ", "distance_to_the_next_conduction_band_eV": "over 5", "hole_mass_mₑ": 5.6, "hole_masses_by_direction_mₑ": {"in the ab plane": 5.3, "along c": 6.4}, "hole_density_of_states_mass_mₑ": 14, "effective_density_of_valence_states_at_300_K_per_cm3": 1.3e+21, "valence_top_at": "zone-boundary point k = (0, 0.5, 1)", "distance_to_the_next_valence_band_eV": 0.0}, "ground_state": {"method": "r²SCAN", "program": "dft", "energy_above_hull_meV_per_atom": 0, "magnetic_order": "none"}, "notes_on_the_results": {"notes": ["Electrons, whose edge lies at Γ: 0.60 mₑ in the ab plane and 0.54 along c, with a harmonic mean of 0.58. Their density-of-states mass, with all bands and valleys, is 0.57 mₑ. At the edge's own wavevector, the next band lies 5.81 eV higher. Among the states within 0.1 eV of the edge, that vertical distance falls to about 5.58 eV."]}, "run_times": {"this_property": ["r²SCAN single point with band energies (8 atoms, 98 k-points, bands at 78 k-points): 8 s on 4 vCPUs (AMD EPYC).", "r²SCAN single point with band energies, 4 runs (8 atoms, 98 k-points): from 6 s (bands at 320 k-points) to 10 s (bands at 309 k-points) on 16 vCPUs, summing to 32 s.", "BoltzTraP2, band interpolation and Boltzmann transport (8 atoms, 3 bands, 609 irreducible k-points): 7 s on 4 vCPUs (Intel Xeon).", "Together these used 9.5 vCPU-minutes."]}}